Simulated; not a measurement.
{"series": "O adatoms on bare faces of compounds and semiconductors", "what_changes": "the substrate", "about": "These values are gathered from the members' own records, and the series may have further members that aren't given here. A pair of members is compared in the methods that have both. The methods disagree on it if two put it in opposite orders, each by more than any stated margin, and it's otherwise too close to tell if one is within that margin. Signs are counted likewise. A percentage is null where the mean size is within the margin. Agreement between methods doesn't show that they're right.", "quantities": [{"quantity": "barrier for hopping, in the easiest direction, in eV", "methods_and_checks": ["Plane-wave PAW in the DFT code. Sites and paths were searched on a learned potential that was corrected to each member's first method, and were converged in every semilocal one, while any hybrid's values are single points. A barrier for hopping is the highest saddle on the lowest route that was found from the adatom's lowest site to a copy of it, less that site's energy. On flat faces, mostly of metals, r²SCAN+rVV10's barriers have a median error of 26% against 87 measurements, which misses our mark of 20%. Only 9 of them weren't on metals."], "members": [{"member": "bare CoSi₂(111), ending in a Si–Co–Si trilayer", "r²SCAN+rVV10": 0.542, "rev-vdW-DF2": 0.538, "RPBE": 0.487}, {"member": "bare GaAs(110)", "note": "Its own record lists a doubt.", "r²SCAN+rVV10": 1.876, "rev-vdW-DF2": 1.664, "PBEsol": 1.722, "HSE06": 2.288}, {"member": "bare GaN(10-10)", "note": "Its own record lists a doubt.", "r²SCAN+rVV10": 1.082, "rev-vdW-DF2": 1.388, "PBEsol": 1.641, "HSE06": 1.241}, {"member": "bare Ge(100), with buckled dimers (p(2×2))", "note": "Its own record lists a doubt.", "r²SCAN+rVV10": 1.765, "HSE06": 1.875}, {"member": "bare InAs(110)", "note": "Its own record lists a doubt.", "r²SCAN+rVV10": 1.462, "rev-vdW-DF2": 1.368, "PBEsol": 1.456, "HSE06": 1.975}, {"member": "bare NiAl(110)", "r²SCAN+rVV10": 0.977, "rev-vdW-DF2": 0.933, "RPBE": 0.903}, {"member": "bare NiSi(010), in the setting Pnma, whose b is the shortest axis", "note": "Its own record lists a doubt.", "r²SCAN+rVV10": 1.226, "rev-vdW-DF2": 1.099}, {"member": "bare RuAl(110)", "note": "Its own record lists a doubt.", "rev-vdW-DF2": 0.68, "r²SCAN+rVV10": 0.746, "RPBE": 0.614}, {"member": "bare RuO₂(110)", "rev-vdW-DF2": 1.146, "r²SCAN+rVV10": 1.447, "RPBE": 1.338}, {"member": "bare TaC(100)", "r²SCAN+rVV10": 1.317, "rev-vdW-DF2": 1.188, "RPBE": 1.402}, {"member": "bare TiC(100)", "r²SCAN+rVV10": 1.448, "rev-vdW-DF2": 1.323, "RPBE": 1.372}, {"member": "bare TiN(100)", "note": "Its own record lists a doubt.", "RPBE": 1.073}, {"member": "bare TiN(111), ending in Ti", "note": "Its own record lists a doubt.", "rev-vdW-DF2": 0.518, "r²SCAN+rVV10": 0.601, "RPBE": 0.429}, {"member": "bare WC(0001), ending in W", "r²SCAN+rVV10": 1.053, "rev-vdW-DF2": 1.014, "RPBE": 0.942}, {"member": "bare ZrN(100)", "note": "Its own record lists a doubt.", "r²SCAN+rVV10": 0.322, "rev-vdW-DF2": 0.3, "RPBE": 0.455}, {"member": "bare monoclinic HfO₂(-111)", "note": "Its own record lists a doubt.", "r²SCAN+rVV10": 1.416, "rev-vdW-DF2": 1.447, "PBEsol": 1.717, "HSE06": 1.655}, {"member": "bare tetragonal W₂N(001), of the β-Mo₂N type", "note": "Its own record lists a doubt.", "rev-vdW-DF2": 0.51, "r²SCAN+rVV10": 0.605, "RPBE": 0.682}, {"member": "bare wurtzite ZnO(10-10)", "note": "Its own record lists a doubt.", "r²SCAN+rVV10": 0.693, "rev-vdW-DF2": 0.756, "PBEsol": 0.845, "HSE06": 0.775}, {"member": "bare α-Al₂O₃(0001)", "r²SCAN+rVV10": 1.459, "rev-vdW-DF2": 1.338, "PBEsol": 1.372, "HSE06": 1.454}, {"member": "bare β-Mo₂N(001)", "note": "Its own record lists a doubt.", "rev-vdW-DF2": 0.388, "r²SCAN+rVV10": 0.334, "RPBE": 0.328}, {"member": "bare β-Si₃N₄(0001)", "r²SCAN+rVV10": 1.403, "rev-vdW-DF2": 1.373, "PBEsol": 1.426, "HSE06": 1.373}, {"member": "bare θ-TaN(0001), ending in Ta", "note": "Its own record lists a doubt.", "rev-vdW-DF2": 0.946, "r²SCAN+rVV10": 0.794, "RPBE": 0.85}], "agreement": {"margin": 0.02, "all methods": {"on_each_member's_sign": {"agree": 21, "disagree": 0}, "on_each_pair's_order": {"agree": 163, "disagree": 23, "too_close_to_tell": 11}}, "rev-vdW-DF2 against r²SCAN+rVV10": {"on_each_member's_sign": {"agree": 20, "disagree": 0}, "on_each_pair's_order": {"agree": 161, "disagree": 15, "too_close_to_tell": 14}, "mean_difference": -0.0443, "mean_absolute_difference_as_percent_of_the_mean_size": 10.1, "mean_absolute_difference_in_changes_between_members_as_percent_of_their_mean_size": 27.5}, "RPBE against r²SCAN+rVV10": {"on_each_member's_sign": {"agree": 12, "disagree": 0}, "on_each_pair's_order": {"agree": 58, "disagree": 5, "too_close_to_tell": 3}, "mean_difference": -0.032, "mean_absolute_difference_as_percent_of_the_mean_size": 10.7, "mean_absolute_difference_in_changes_between_members_as_percent_of_their_mean_size": 24.6}, "HSE06 against r²SCAN+rVV10": {"on_each_member's_sign": {"agree": 8, "disagree": 0}, "on_each_pair's_order": {"agree": 24, "disagree": 2, "too_close_to_tell": 2}, "mean_difference": 0.185, "mean_absolute_difference_as_percent_of_the_mean_size": 13.9, "mean_absolute_difference_in_changes_between_members_as_percent_of_their_mean_size": 53.8}, "PBEsol against r²SCAN+rVV10": {"on_each_member's_sign": {"agree": 7, "disagree": 0}, "on_each_pair's_order": {"agree": 12, "disagree": 6, "too_close_to_tell": 3}, "mean_difference": 0.113, "mean_absolute_difference_as_percent_of_the_mean_size": 13.7, "mean_absolute_difference_in_changes_between_members_as_percent_of_their_mean_size": 70.4}}}, {"quantity": "adsorption energy, in eV", "methods_and_checks": ["Plane-wave PAW in the DFT code. Sites and paths were searched on a learned potential that was corrected to each member's first method, and were converged in every semilocal one, while any hybrid's values are single points. An adsorption energy is from the clean slab and the free atom, and is negative where the atom binds. Against 26 measured adsorption energies of metal atoms, nearly all on metals, r²SCAN+rVV10's median error is 26% (0.53 eV; always guessing the measured median gives 15%), and it binds too strongly in 21. That misses our mark of 10%."], "members": [{"member": "bare CoSi₂(111), ending in a Si–Co–Si trilayer", "r²SCAN+rVV10": -5.534, "rev-vdW-DF2": -5.623, "RPBE": -5.054}, {"member": "bare GaAs(110)", "note": "Its own record lists a doubt.", "r²SCAN+rVV10": -4.381, "rev-vdW-DF2": -4.633, "PBEsol": -4.94, "HSE06+D3(BJ)": -4.147}, {"member": "bare GaN(10-10)", "note": "Its own record lists a doubt.", "r²SCAN+rVV10": -3.268, "rev-vdW-DF2": -3.528, "PBEsol": -3.867, "HSE06+D3(BJ)": -3.124}, {"member": "bare Ge(100), with buckled dimers (p(2×2))", "note": "Its own record lists a doubt.", "r²SCAN+rVV10": -5.342, "rev-vdW-DF2": -5.568, "PBEsol": -5.755, "HSE06+D3(BJ)": -5.075}, {"member": "bare InAs(110)", "note": "Its own record lists a doubt.", "r²SCAN+rVV10": -4.094, "rev-vdW-DF2": -4.403, "PBEsol": -4.689, "HSE06+D3(BJ)": -3.844}, {"member": "bare InP(110)", "r²SCAN+rVV10": -4.541, "rev-vdW-DF2": -4.888, "PBEsol": -5.166, "HSE06+D3(BJ)": -4.324}, {"member": "bare MgO(100)", "r²SCAN+rVV10": -2.156, "rev-vdW-DF2": -2.442, "PBEsol": -2.716}, {"member": "bare NiAl(110)", "r²SCAN+rVV10": -6.116, "rev-vdW-DF2": -6.264, "RPBE": -5.585}, {"member": "bare NiSi(010), in the setting Pnma, whose b is the shortest axis", "note": "Its own record lists a doubt.", "r²SCAN+rVV10": -6.611, "rev-vdW-DF2": -6.719, "RPBE": -5.964}, {"member": "bare RuAl(110)", "note": "Its own record lists a doubt.", "rev-vdW-DF2": -6.251, "r²SCAN+rVV10": -6.105, "RPBE": -5.531}, {"member": "bare RuO₂(110)", "rev-vdW-DF2": -4.273, "r²SCAN+rVV10": -3.967, "RPBE": -3.776}, {"member": "bare TaC(100)", "r²SCAN+rVV10": -6.217, "rev-vdW-DF2": -6.271, "RPBE": -5.93}, {"member": "bare TiC(100)", "r²SCAN+rVV10": -5.339, "rev-vdW-DF2": -5.628, "RPBE": -4.983}, {"member": "bare TiN(100)", "note": "Its own record lists a doubt.", "r²SCAN+rVV10": -6.107, "rev-vdW-DF2": -6.105, "RPBE": -5.817}, {"member": "bare TiN(111), ending in Ti", "note": "Its own record lists a doubt.", "rev-vdW-DF2": -8.754, "r²SCAN+rVV10": -8.607, "RPBE": -7.982}, {"member": "bare WC(0001), ending in W", "r²SCAN+rVV10": -7.745, "rev-vdW-DF2": -7.887, "RPBE": -7.129}, {"member": "bare ZrN(100)", "note": "Its own record lists a doubt.", "r²SCAN+rVV10": -6.474, "rev-vdW-DF2": -6.41, "RPBE": -6.182}, {"member": "bare anatase TiO₂(101)", "r²SCAN+rVV10": -2.148, "rev-vdW-DF2": -2.465, "PBEsol": -2.848, "HSE06+D3(BJ)": -1.84}, {"member": "bare cubic TaN(100), distorted", "note": "Its own record lists a doubt.", "rev-vdW-DF2": -7.177, "r²SCAN+rVV10": -7.166, "RPBE": -6.865}, {"member": "bare monoclinic HfO₂(-111)", "note": "Its own record lists a doubt.", "r²SCAN+rVV10": -2.704, "rev-vdW-DF2": -2.935, "PBEsol": -3.292, "HSE06+D3(BJ)": -2.484}, {"member": "bare monoclinic ZrO₂(-111)", "note": "Its own record lists a doubt.", "r²SCAN+rVV10": -2.762, "rev-vdW-DF2": -3.027, "PBEsol": -3.385, "HSE06+D3(BJ)": -2.587}, {"member": "bare rutile TiO₂(110)", "note": "Its own record lists a doubt.", "r²SCAN+rVV10": -1.993, "rev-vdW-DF2": -2.283, "PBEsol": -2.651, "HSE06+D3(BJ)": -1.735}, {"member": "bare tetragonal W₂N(001), of the β-Mo₂N type", "note": "Its own record lists a doubt.", "rev-vdW-DF2": -6.724, "r²SCAN+rVV10": -6.697, "RPBE": -6.26}, {"member": "bare wurtzite ZnO(10-10)", "note": "Its own record lists a doubt.", "r²SCAN+rVV10": -1.791, "rev-vdW-DF2": -2.143, "PBEsol": -2.377, "HSE06+D3(BJ)": -1.628}, {"member": "bare α-Al₂O₃(0001)", "r²SCAN+rVV10": -2.034, "rev-vdW-DF2": -2.379, "PBEsol": -2.547, "HSE06+D3(BJ)": -1.777}, {"member": "bare β-Mo₂N(001)", "note": "Its own record lists a doubt.", "rev-vdW-DF2": -6.313, "r²SCAN+rVV10": -6.15, "RPBE": -5.671}, {"member": "bare β-Si₃N₄(0001)", "r²SCAN+rVV10": -3.885, "rev-vdW-DF2": -4.153, "PBEsol": -4.464, "HSE06+D3(BJ)": -3.68}, {"member": "bare θ-TaN(0001), ending in Ta", "note": "Its own record lists a doubt.", "rev-vdW-DF2": -8.638, "r²SCAN+rVV10": -8.57, "RPBE": -7.914}], "agreement": {"margin": 0.02, "all methods": {"on_each_member's_sign": {"agree": 28, "disagree": 0}, "on_each_pair's_order": {"agree": 365, "disagree": 6, "too_close_to_tell": 7}}, "rev-vdW-DF2 against r²SCAN+rVV10": {"on_each_member's_sign": {"agree": 28, "disagree": 0}, "on_each_pair's_order": {"agree": 368, "disagree": 1, "too_close_to_tell": 9}, "mean_difference": -0.192, "mean_absolute_difference_as_percent_of_the_mean_size": 4.0, "mean_absolute_difference_in_changes_between_members_as_percent_of_their_mean_size": 5.8}, "RPBE against r²SCAN+rVV10": {"on_each_member's_sign": {"agree": 15, "disagree": 0}, "on_each_pair's_order": {"agree": 100, "disagree": 2, "too_close_to_tell": 3}, "mean_difference": 0.451, "mean_absolute_difference_as_percent_of_the_mean_size": 6.9, "mean_absolute_difference_in_changes_between_members_as_percent_of_their_mean_size": 13.7}, "PBEsol against r²SCAN+rVV10": {"on_each_member's_sign": {"agree": 13, "disagree": 0}, "on_each_pair's_order": {"agree": 76, "disagree": 1, "too_close_to_tell": 1}, "mean_difference": -0.584, "mean_absolute_difference_as_percent_of_the_mean_size": 18.5, "mean_absolute_difference_in_changes_between_members_as_percent_of_their_mean_size": 5.5}, "HSE06+D3(BJ) against r²SCAN+rVV10": {"on_each_member's_sign": {"agree": 12, "disagree": 0}, "on_each_pair's_order": {"agree": 66, "disagree": 0}, "mean_difference": 0.225, "mean_absolute_difference_as_percent_of_the_mean_size": 6.9, "mean_absolute_difference_in_changes_between_members_as_percent_of_their_mean_size": 4.0}}}, {"quantity": "barrier for hopping, in any other direction, in eV", "methods_and_checks": ["Plane-wave PAW in the DFT code. Sites and paths were searched on a learned potential that was corrected to each member's first method, and were converged in every semilocal one, while any hybrid's values are single points. A barrier for hopping is the highest saddle on the lowest route that was found from the adatom's lowest site to a copy of it, less that site's energy. On flat faces, mostly of metals, r²SCAN+rVV10's barriers have a median error of 26% against 87 measurements, which misses our mark of 20%. Only 9 of them weren't on metals."], "members": [{"member": "bare GaAs(110)", "note": "Its own record lists a doubt.", "r²SCAN+rVV10": 2.018, "rev-vdW-DF2": 1.835, "PBEsol": 1.775, "HSE06": 2.345}, {"member": "bare GaN(10-10)", "note": "Its own record lists a doubt.", "r²SCAN+rVV10": 1.266, "rev-vdW-DF2": 1.388, "PBEsol": 1.641, "HSE06": 1.251}, {"member": "bare Ge(100), with buckled dimers (p(2×2))", "note": "Its own record lists a doubt.", "r²SCAN+rVV10": 2.282, "HSE06": 2.391}, {"member": "bare InAs(110)", "note": "Its own record lists a doubt.", "r²SCAN+rVV10": 1.735, "rev-vdW-DF2": 1.584, "PBEsol": 1.569, "HSE06": 2.093}, {"member": "bare InP(110)", "r²SCAN+rVV10": 2.22, "rev-vdW-DF2": 1.907, "PBEsol": 1.867, "HSE06": 2.487}, {"member": "bare NiSi(010), in the setting Pnma, whose b is the shortest axis", "note": "Its own record lists a doubt.", "r²SCAN+rVV10": 2.923, "rev-vdW-DF2": 2.711, "RPBE": 2.51}, {"member": "bare anatase TiO₂(101)", "r²SCAN+rVV10": 1.538, "rev-vdW-DF2": 1.339, "PBEsol": 1.41, "HSE06": 1.738}, {"member": "bare tetragonal W₂N(001), of the β-Mo₂N type", "note": "Its own record lists a doubt.", "rev-vdW-DF2": 0.649, "r²SCAN+rVV10": 0.719, "RPBE": 0.687}, {"member": "bare wurtzite ZnO(10-10)", "note": "Its own record lists a doubt.", "r²SCAN+rVV10": 0.705, "PBEsol": 0.845, "HSE06": 1.11}, {"member": "bare β-Mo₂N(001)", "note": "Its own record lists a doubt.", "rev-vdW-DF2": 0.519, "r²SCAN+rVV10": 0.51, "RPBE": 0.398}], "agreement": {"margin": 0.02, "all methods": {"on_each_member's_sign": {"agree": 10, "disagree": 0}, "on_each_pair's_order": {"agree": 36, "disagree": 3}}, "rev-vdW-DF2 against r²SCAN+rVV10": {"on_each_member's_sign": {"agree": 8, "disagree": 0}, "on_each_pair's_order": {"agree": 27, "disagree": 1}, "mean_difference": -0.125, "mean_absolute_difference_as_percent_of_the_mean_size": 9.7, "mean_absolute_difference_in_changes_between_members_as_percent_of_their_mean_size": 17.0}, "HSE06 against r²SCAN+rVV10": {"on_each_member's_sign": {"agree": 7, "disagree": 0}, "on_each_pair's_order": {"agree": 20, "disagree": 1}, "mean_difference": 0.236, "mean_absolute_difference_as_percent_of_the_mean_size": 14.3, "mean_absolute_difference_in_changes_between_members_as_percent_of_their_mean_size": 26.5}, "PBEsol against r²SCAN+rVV10": {"on_each_member's_sign": {"agree": 6, "disagree": 0}, "on_each_pair's_order": {"agree": 13, "disagree": 2}, "mean_difference": -0.0625, "mean_absolute_difference_as_percent_of_the_mean_size": 14.8, "mean_absolute_difference_in_changes_between_members_as_percent_of_their_mean_size": 48.1}, "RPBE against r²SCAN+rVV10": {"on_each_member's_sign": {"agree": 3, "disagree": 0}, "on_each_pair's_order": {"agree": 3, "disagree": 0}, "mean_difference": -0.186, "mean_absolute_difference_as_percent_of_the_mean_size": 13.4, "mean_absolute_difference_in_changes_between_members_as_percent_of_their_mean_size": 15.8}}}]}